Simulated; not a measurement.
{"formula": "NbCoAl", "space_group": "P-62m", "property": "relaxed structure and formation energy", "method": {"name": "r²SCAN", "program": "dft", "known_error": "On magnetic metals in our tests, it missed measured formation enthalpies by 0.08 eV per atom and volumes by 2% on average. Its competing phases and elements may have used any of our builds. Put on one zero, their energies agreed within 0.13 meV per atom in nine of ten, but about one magnetic run in fifty ended in another state."}, "notes": ["A learned potential took the relaxation's first steps, and DFT finished it. No distortion of lower symmetry was looked for, except any that an order of spins or orbitals brings, so the crystal may be unstable against one.", "The hull is built from a list of measured and predicted phases of these elements, in the same method. Most of those were relaxed by a learned potential and then loosely by DFT, which in a few left the potential's cell as it was.", "In our tests the cohesive energies of 22 transition metals missed by 0.4 eV per atom on average, and a compound carries its elements' errors in proportion.", "The states at the Fermi level are averaged over about 0.1 eV.", "A label such as Co1 counts that element's sites, in the structure's order.", "The formation energy is relative to bcc Nb, ferromagnetic fcc Co (lower in r²SCAN than its usual form) and fcc Al.", "r²SCAN puts the magnetic metals Cr, Fe and Co too low in energy beside many of their compounds, so one that has been made can seem unstable, most of all where that element is among its competing phases. In our tests, the formation energies of CoSb, Co₂P, Zr₂Co, HfCo₂, FeGe, FeSi and Cr₃Si lay about 0.1 to 0.2 eV per atom above measured ones, but those of Pt's alloys with Cr or Fe (CrPt₃, FePt, FePt₃ and Fe₃Pt) lay about as far below.", "r²SCAN can give a metal moments that are too large, or that the real one lacks, and can choose the wrong order."], "values": {"formation_energy_eV_per_atom": -0.34, "energy_above_hull_meV_per_atom": 106, "cohesive_energy_eV_per_atom": 5.26, "band_gap_eV": 0.0, "states_at_fermi_level_per_eV_per_atom": 0.15, "unenhanced_sommerfeld_coefficient_mJ_per_K2_per_mol_of_atoms": 0.36, "density_g_per_cm3": 6.92, "volume_Å3_per_atom": 14.3, "magnetic_order": "ferromagnetic", "kind_of_order_is_decided_in_this_method": true, "net_moment_μB_per_formula_unit": 1.02, "dimensions_of_bonding": 3, "is_polar": false, "nearest_neighbours_Å": {"Co–Al": 2.41, "Nb–Co": 2.64}, "neighbours": {"Nb": "5 Co (4 at 2.64 and 1 at 2.73 Å), 6 Al (2 at 2.82 and 4 at 2.86 Å) and 2 Nb at 3.08 Å", "Co1": "6 Al at 2.41 Å and 3 Nb at 2.73 Å", "Co2": "3 Al at 2.58 Å, 6 Nb at 2.64 Å and 2 Co at 3.08 Å", "Al": "4 Co (2 at 2.41 and 2 at 2.58 Å), 6 Nb (2 at 2.82 and 4 at 2.86 Å) and 2 Al at 3.08 Å"}, "lowest_mixture_of_other_formulas": [{"formula": "Co2NbAl", "space_group": "Fm-3m", "share_of_atoms": 0.571, "formation_energy_eV_per_atom": -0.458, "structure_is_from": "the Materials Project"}, {"formula": "Nb2CoAl3", "space_group": "P6_3/mmc", "share_of_atoms": 0.286, "formation_energy_eV_per_atom": -0.472, "structure_is_by_analogy": true}, {"formula": "Nb2Al", "space_group": "P4_2/mnm", "share_of_atoms": 0.143, "formation_energy_eV_per_atom": -0.349, "structure_is_from": "the Materials Project"}], "energy_above_that_mixture_meV_per_atom": 106}, "structure": {"cell": {"a": 6.948, "c": 3.078}, "sites": [["Nb", "3f", 0.3924, 0, 0], ["Co", "1a", 0, 0, 0], ["Co", "2d", "1/3", "2/3", 0.5], ["Al", "3g", 0.733, 0, 0.5]], "relaxed_in": "r²SCAN", "before_relaxation": {"source": "a calculated one from the Alexandria database", "space_group": "P-62m", "cell": {"a": 6.705, "c": 3.34}, "sites": [["Nb", "3f", 0.4006, 0, 0], ["Co", "1a", 0, 0, 0], ["Co", "2d", "1/3", "2/3", 0.5], ["Al", "3g", 0.7426, 0, 0.5]]}}, "notes_on_the_results": {"notes": ["Another structure of this formula, one from the Materials Project in space group Amm2, lies 6 meV per atom above the crystal.", "It has no gap, as the valence and conduction bands overlap, by at least 0.40 eV."]}, "run_times": {"relaxation_and_ground_state": ["The learned potential PET-OMat, first guess at the structure, which DFT may not use (9 atoms): 10 s on 4 vCPUs (AMD EPYC).", "r²SCAN single point, 13 runs (9 atoms): from 14 s (112 k-points, spin-polarised) to 51 s (784 k-points, spin-polarised) on 4 vCPUs (Intel Xeon), summing to 6.1 min.", "r²SCAN single point, 9 runs (spin-polarised): from 22 s (9 atoms, 960 k-points) to 2.0 min (36 atoms, 192 k-points) on 16 vCPUs (Intel Xeon), summing to 7.7 min.", "r²SCAN relaxation, 8 runs (spin-polarised): from 15 s (9 atoms, 324 k-points, 5 steps) to 85 s (18 atoms, 144 k-points, 11 steps) on 16 vCPUs (Intel Xeon), summing to 5.4 min.", "r²SCAN single point, 3 runs (18 atoms, spin-polarised, light settings): from 83 s (252 k-points) to 2.7 min (324 k-points) on 16 vCPUs (Intel Xeon), summing to 6.8 min.", "r²SCAN single point with band energies, 3 runs (9 atoms, 784 k-points, spin-polarised): from 11 s (bands at 35 k-points) to 32 s (bands at 480 k-points) on 16 vCPUs (Intel Xeon), summing to 66 s.", "r²SCAN single point with band energies (9 atoms, 784 k-points, bands at 21 k-points, spin-polarised): 51 s on 4 vCPUs (Intel Xeon).", "Together these used 6.1 vCPU-hours."]}}